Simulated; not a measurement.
{"formula": "PbGaO(BO3)", "space_group": "Pnma", "property": "spin–orbit splittings at the band edges", "method": {"name": "r²SCAN with spin–orbit coupling", "program": "dft", "known_error": "In our tests on 11 semiconductors with no atom heavier than tellurium, r²SCAN's split-off energies were typically 5% under the measured ones (in Carrier and Wei, arXiv:cond-mat/0403409), while its gaps are usually too narrow, and its spin splittings have had only one test against measurement (Sakano et al., arXiv:1205.3005)."}, "notes": ["The bands, and so the gap, were made self-consistent with spin–orbit coupling, with no atom moved.", "The crystal has an inversion, which with time reversal keeps every level twofold, so no band's spins are split.", "Coordinates of k are in the reciprocal axes of the conventional cell.", "The remaining notes are on the crystal's structure and ground state.", "The gap in r²SCAN is typically 20 to 30% too narrow, by our tests.", "With spin–orbit coupling a gap in r²SCAN is usually too narrow, so it needn't be nearer the real one than the gap without."], "values": {"r²SCAN_gap_without_the_coupling_eV": 3.72, "r²SCAN_gap_with_the_coupling_eV": 3.51, "valence_top_at": "Γ", "conduction_bottom_at": "near k = (0, 0.24, 0.25)", "valence_spin_splitting_meV": 0, "valence_spin_splitting_coefficient_α_eV_Å": 0, "conduction_spin_splitting_meV": 0, "conduction_spin_splitting_coefficient_α_eV_Å": 0}, "structure": {"cell": {"a": 7.093, "b": 5.902, "c": 8.223}, "sites": [["Pb", "4c", 0.0692, 0.25, 0.3599], ["Ga", "4a", 0, 0, 0], ["B", "4c", 0.2761, 0.25, 0.7634], ["O", "4c", 0.1748, 0.25, 0.9063], ["O", "4c", 0.4004, 0.25, 0.3845], ["O", "8d", 0.1716, 0.5474, 0.1924]], "relaxed_in": "r²SCAN", "starting_structure": "a measured one from the Crystallography Open Database"}, "ground_state": {"method": "r²SCAN", "program": "dft", "energy_above_hull_meV_per_atom": 0, "magnetic_order": "none"}, "notes_on_the_results": {"notes": ["Without the coupling, neither edge is a threefold level that lies clear of the other bands, so no split-off energy is given."]}, "run_times": {"this_property": ["r²SCAN+SOC single point with band energies (28 atoms, 36 k-points, with a search for the band edges over many further k-points): 33 s on 16 vCPUs (AMD EPYC)."]}}